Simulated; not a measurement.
{"series": "RuCl2(CO)3* → RuCl2(CO)2* + CO* on RuAl(100)", "what_changes": "the layer that covers the face", "about": "These values are gathered from the members' own records, and the series may have further members that aren't given here. A pair of members is compared in the methods that have both. The methods disagree on it if two put it in opposite orders, each by more than any stated margin, and it's otherwise too close to tell if one is within that margin. Signs are counted likewise. A percentage is null where the mean size is within the margin. Agreement between methods doesn't show that they're right.", "quantities": [{"quantity": "the top above the free molecule, in eV", "methods_and_checks": ["Plane-wave PAW DFT. rev-vdW-DF2 made the structures and vibrations, from starts that learned potentials proposed, and r²SCAN+rVV10, optB88-vdW and RPBE are single points on those structures. optB88-vdW is close kin to rev-vdW-DF2, so their agreement shows little. RPBE has no dispersion, so it binds large fragments too weakly, to the slab and to each other. A star marks what is adsorbed. Energies are electronic, with no zero-point energy unless they say so. PET-MAD ran with D3 dispersion. A covered cell keeps its whole layer, and no barrier to getting through that is counted. Against 15 barriers of small molecules on Ru, Rh, Ir and NiAl, derived from measurements (three are those of functionals that match molecular beams, one of them RPBE), the mean absolute error was 0.41 eV (46% of the mean size) in rev-vdW-DF2, 0.50 (55%) in r²SCAN+rVV10, 0.35 (39%) in optB88-vdW and 0.16 (18%) in RPBE. On average rev-vdW-DF2 put the 7 from the gas 0.56 eV (77%) too low, the 5 splittings on the surface 0.29 eV (31%) too low and the 3 recombinations 0.28 eV (22%) too high. In rev-vdW-DF2, 29 differences between them of over 0.2 eV (0.87 on average) were 58% off, and 86% had the right sign. So rev-vdW-DF2 missed our pass mark (0.2 eV and 25%, with differences under 50% off and 85% right in sign). RPBE met it. Trends between faces are barely tested. No measured case had a halogen, a precursor or a large ligand, or was on Mo or a silicide. That check is of clean faces. Among spectators only two values were checked, water's binding among O on Ru and CO's barrier to burning among O on Rh (with 0.44 of a layer, against the measured 0.5), and the mean absolute error was 0.18 eV (20% of the mean size) in rev-vdW-DF2, 0.33 (37%) in r²SCAN+rVV10, 0.18 (21%) in optB88-vdW and 0.27 (30%) in RPBE. These are too few for a pass."], "members": [{"member": "none", "rev-vdW-DF2": -3.74, "r²SCAN+rVV10": -3.91, "optB88-vdW": -3.79, "RPBE": -2.18}, {"member": "CH3CH(CH2)CH3*, 2 in the cell, or 1.9 a nm² (CH3CH(CH2)CH3 is isobutyl, C4H9)", "note": "Its own record lists doubts.", "rev-vdW-DF2": -3.6, "r²SCAN+rVV10": -3.83, "optB88-vdW": -3.74, "RPBE": -1.34}, {"member": "C2H5*, 4 in the cell, or 3.7 a nm²", "note": "Its own record lists doubts.", "rev-vdW-DF2": -2.61, "r²SCAN+rVV10": -2.89, "optB88-vdW": -2.7, "RPBE": -0.02}, {"member": "Cl*, 4 in the cell, or 3.7 a nm²", "note": "Its own record lists doubts.", "rev-vdW-DF2": -3.09, "r²SCAN+rVV10": -3.37, "optB88-vdW": -3.17, "RPBE": -0.96}, {"member": "CH3*, 6 in the cell, or 5.6 a nm²", "note": "Its own record lists doubts. ", "rev-vdW-DF2": -1.69, "r²SCAN+rVV10": -1.89, "optB88-vdW": -1.87, "RPBE": 0.7}, {"member": "H*, 14 in the cell, or 13.0 a nm²", "note": "Its own record lists doubts. ", "rev-vdW-DF2": -4.08, "r²SCAN+rVV10": -4.46, "optB88-vdW": -4.11, "RPBE": -2.27}, {"member": "Al*, 16 in the cell, or 14.9 a nm²", "note": "On the lowest proposed path DFT couldn't converge this step's saddle, so the barrier is only an estimate, which may be too high or too low. Its own record lists doubts.", "r²SCAN+rVV10": -4.01, "optB88-vdW": -3.85, "RPBE": -1.13}, {"member": "Ru*, 24 in the cell, or 22.3 a nm²", "note": "Its own record lists doubts. ", "rev-vdW-DF2": -6.73, "r²SCAN+rVV10": -6.61, "optB88-vdW": -6.53, "RPBE": -4.06}]}]}